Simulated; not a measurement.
{"formula": "AgAuTe4", "space_group": "P2/c", "property": "the elastic constants, and the bulk, shear and Young's moduli", "method": {"name": "small strains, starting from the crystal as relaxed in BEEF-vdW", "program": "VASP 6.6.1", "run_in": "BEEF-vdW", "as_run": ["VASP strained the relaxed crystal, in BEEF-vdW."], "by_quantity": ["bulk modulus: BEEF-vdW, Hill's mean"], "in_general": "The cell is strained slightly along each independent direction, its atoms are relaxed, and the elastic constants are read from the stresses, in the ground state's own method and magnetic order. The moduli are Hill's means for a dense polycrystal at 0 K. They say how a perfect crystal gives at first, and nothing of when it yields or breaks. Our DFT code, VASP or ABINIT gives the forces and stresses, and our own scripts fit the constants to them. Outside our DFT code they also relax the atoms, and they correct VASP's stress for its cutoff."}, "notes": ["VASP strained the relaxed crystal, in BEEF-vdW."], "values": {"bulk_modulus_in_GPa": 26, "shear_modulus_in_GPa": 15, "Young's_modulus_in_GPa": 38}, "structure": {"cell": {"a": 9.19, "b": 4.69, "c": 10.357, "beta": 123.72}, "sites": [["Ag", "2e", 0, 0.0231, 0.25], ["Au", "2b", 0.5, 0.5, 0], ["Te", "4g", 0.2067, 0.4634, 0.2054], ["Te", "4g", 0.3056, 0.1098, 0.0439]], "relaxed_in": "BEEF-vdW", "starting_structure": "a measured one from the Crystallography Open Database"}, "notes_on_the_results": {"notes": ["Elastic constants in GPa (atoms relaxed under strains of about 1%, x along a and y in the plane of a and b): C₁₁ = 48.2, C₁₂ = 19.4, C₁₃ = 18.6, C₂₂ = 31.2, C₂₃ = 13.9, C₃₃ = 64.4, C₄₄ = 12.2, C₅₅ = 20.2, C₆₆ = 19.9, C₁₅ = −3.2, C₂₅ = −4.3, C₃₅ = 5.6, C₄₆ = −4.4.", "A polycrystal, by Hill's mean: bulk modulus 26.3 GPa, shear modulus 15.3 GPa, Young's modulus 38.4 GPa, Poisson's ratio 0.26."]}, "run_times": {"this_calculation": ["The learned potential PET-OMat, finite-difference Hessian to precondition DFT's relaxation, 8 runs (12 atoms): 9 to 13 s each on 4 vCPUs (AMD EPYC), summing to 92 s.", "VASP, BEEF-vdW relaxation in a fixed cell for the elastic constants, 8 runs (12 atoms, 588 k-points): from 23 min (3 steps) to 84 min (4 steps) on 16 vCPUs, summing to 5.4 h.", "Together these used 86 vCPU-hours."]}}